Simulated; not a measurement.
{"formula": "Na3CeV2Se6", "space_group": "C2/m", "property": "magnetic ground state among collinear orders", "method": {"name": "r²SCAN", "program": "dft", "known_error": "On compounds of Ce, Yb and the actinides in our tests, it told rightly whether a magnet has a net moment or is an antiferromagnet in 29 of 41, and gave moments to 30 of 43 that have no magnetic order. Its competing phases and elements may have used any of our builds. Put on one zero, their energies agreed within 0.13 meV per atom in nine of ten, but about one magnetic run in fifty ended in another state."}, "notes": ["The moments are spins alone, and a site's is that within a sphere whose radius is about 0.4 of its atom's shortest bond.", "A label such as Se1 counts that element's sites, in the structure's order.", "The polarisation is averaged over about 0.1 eV.", "r²SCAN leaves the 4f electron of trivalent Ce at the Fermi level, which can make an insulator a metal. A partly filled 4f shell has several states in r²SCAN, and a calculation can end in one that is up to 0.1 eV per atom above the lowest.", "Without a U, r²SCAN can turn an insulating sulfide or selenide with moments into a metal, as r²SCAN did GaV₄S₈ in our tests, though most such metals had no gap in HSE06 either.", "r²SCAN can give a metal moments that are too large, or that the real one lacks, and can choose the wrong order.", "The moment on Ce is the spin alone, without the orbital moment, which opposes the spin and is usually larger."], "caution": "Some of these results are doubtful; see the notes after them.", "structure": {"cell": {"a": 6.776, "b": 11.731, "c": 7.274, "beta": 108.31}, "sites": [["Na", "2a", 0, 0, 0], ["Na", "4g", 0, 0.3396, 0], ["Ce", "2d", 0, 0.5, 0.5], ["V", "4h", 0, 0.1674, 0.5], ["Se", "4i", 0.2128, 0, 0.7158], ["Se", "8j", 0.2469, 0.1793, 0.2827]], "relaxed_in": "r²SCAN", "starting_structure": "a calculated one from the Alexandria database"}, "values": {"magnetic_order": "ferromagnetic", "kind_of_order_is_decided_in_this_method": false, "net_moment_μB_per_formula_unit": 5.0, "magnetisation_T": 0.21, "site_moments_μB": {"Ce": 0.55, "V": 2.11, "Se1": -0.06, "Se2": -0.07}, "spin_polarisation_at_fermi_level_percent": 100, "whole_band_gap_of_the_insulating_spin_eV": 1.66, "list_of_orders": [{"order": "parallel spins", "energy_meV_per_magnetic_atom": 0}, {"order": "spins opposed in none of the V–V pairs at 3.90 Å, none at 3.93 Å and all at 7.26 Å", "energy_meV_per_magnetic_atom": 0.7}, {"order": "spins opposed in half of the V–V pairs at 3.90 Å, none at 3.93 Å and none at 7.26 Å (0.4 μB on Ce)", "energy_meV_per_magnetic_atom": 24}, {"order": "spins opposed in none of the V–V pairs at 3.90 Å, all at 3.93 Å and none at 7.26 Å (no moment on Ce)", "energy_meV_per_magnetic_atom": 32}, {"order": "spins opposed in all of the V–V pairs at 3.90 Å, none at 3.93 Å and none at 7.26 Å (0.2 μB on Ce)", "energy_meV_per_magnetic_atom": 35}]}, "ground_state": {"method": "r²SCAN", "program": "dft", "energy_above_hull_meV_per_atom": 20}, "notes_on_the_results": {"notes": ["By their coarse meshes of k-points, the list's energies can be several meV off.", "The magnetic order is undecided, since the lowest states are too close to rank with confidence. One of them has opposed spins and no net moment, and the values are for another.", "This is the lowest state found from 17 collinear starts. The list's distances and energies, per Ce or V atom, are from rougher runs with fewer k-points, on the structure relaxed from parallel spins. With the full k-points, and relaxed only where that promised a gain, the best other state lies 0.7 meV per Ce or V atom higher. The list leaves out further states, from +33 up.", "It is a half-metal, with its gap in the minority spin."]}}